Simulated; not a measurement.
{"series": "Core levels after a step on bare Pt(111): MoO₂Cl₂ loses one Cl after another, the first as it arrives from the gas", "what_changes": "the number of ligands already lost", "about": "These values are gathered from the members' own records, and the series may have further members that aren't given here. A pair of members is compared in the methods that have both. The methods disagree on it if two put it in opposite orders, each by more than any stated margin, and it's otherwise too close to tell if one is within that margin. Signs are counted likewise. A percentage is null where the mean size is within the margin. Agreement between methods doesn't show that they're right.", "quantities": [{"quantity": "Mo 3d5/2 binding energy from the Fermi level, in eV", "methods_and_checks": ["Plane-wave PAW DFT in VASP 6.6.1, as the difference of total energies with and without a core hole, corrected on a surface for the hole's periodic images. Each functional takes the same structure, which r²SCAN+rVV10 in our DFT code relaxed, mostly from a learned potential's proposal. Each element's binding energies are tied to one measured line, so the functionals' agreement on their size shows little, and it's their changes between members that test them. The runs have a frozen core, and on our test molecules r²SCAN's 2p shifts of Al, Si, P and S were on average 6 to 7% larger than all-electron PySCF's, by up to 0.6 eV, and some metals' were off by as large a share or more. A small shift whose initial- and final-state parts nearly cancel can be off by a larger one. A member with unlike atoms of an element gives the sort that its note names. Unless the quantity names an element, that atom can be of another element from one member to the next, as the one that binds comes first. Outside metals each face has its own zero, its vacuum level, so a change of binding energy between faces includes that of their potentials, and spectra wouldn't show it as it stands. Members can differ in their site and coverage, and their own records have the known errors."], "members": [{"member": "0", "note": "3d5/2 of Mo in ClMoO2, bonded to 2 O and Cl, and to 2 Pt of the surface; its own record has a doubt; its sort is unchecked against measurements", "r²SCAN": 229.89, "RPBE": 229.69, "PBEsol": 229.63}, {"member": "1", "note": "3d5/2 of Mo in MoO2, bonded to 2 O, and to 4 Pt of the surface; its own record has a doubt; its sort is unchecked against measurements", "r²SCAN": 229.36, "RPBE": 229.18, "PBEsol": 229.12}], "agreement": {"margin": 0.1, "all methods": {"on_each_member's_sign": {"agree": 2, "disagree": 0}, "on_each_pair's_order": {"agree": 1, "disagree": 0}}, "RPBE against r²SCAN": {"on_each_member's_sign": {"agree": 2, "disagree": 0}, "on_each_pair's_order": {"agree": 1, "disagree": 0}, "mean_difference": -0.19, "mean_absolute_difference_as_percent_of_the_mean_size": 0.1, "mean_absolute_difference_in_changes_between_members_as_percent_of_their_mean_size": 3.8}, "PBEsol against r²SCAN": {"on_each_member's_sign": {"agree": 2, "disagree": 0}, "on_each_pair's_order": {"agree": 1, "disagree": 0}, "mean_difference": -0.25, "mean_absolute_difference_as_percent_of_the_mean_size": 0.1, "mean_absolute_difference_in_changes_between_members_as_percent_of_their_mean_size": 3.8}}}, {"quantity": "Cl 2p3/2 binding energy from the Fermi level, in eV", "methods_and_checks": ["Plane-wave PAW DFT in VASP 6.6.1, as the difference of total energies with and without a core hole, corrected on a surface for the hole's periodic images. Each functional takes the same structure, which r²SCAN+rVV10 in our DFT code relaxed, mostly from a learned potential's proposal. Each element's binding energies are tied to one measured line, so the functionals' agreement on their size shows little, and it's their changes between members that test them. The runs have a frozen core, and on our test molecules r²SCAN's 2p shifts of Al, Si, P and S were on average 6 to 7% larger than all-electron PySCF's, by up to 0.6 eV, and some metals' were off by as large a share or more. A small shift whose initial- and final-state parts nearly cancel can be off by a larger one. A member with unlike atoms of an element gives the sort that its note names. Unless the quantity names an element, that atom can be of another element from one member to the next, as the one that binds comes first. Outside metals each face has its own zero, its vacuum level, so a change of binding energy between faces includes that of their potentials, and spectra wouldn't show it as it stands. Members can differ in their site and coverage, and their own records have the known errors."], "members": [{"member": "0", "note": "2p3/2 of Cl, bonded to 3 Pt of the surface; its own record has a doubt; its sort is unchecked against measurements", "r²SCAN": 198.39, "RPBE": 198.49, "PBEsol": 198.54}, {"member": "1", "note": "2p3/2 of Cl, bonded to 3 Pt of the surface; its own record has a doubt; its sort is unchecked against measurements", "r²SCAN": 198.32, "RPBE": 198.43, "PBEsol": 198.48}], "agreement": {"margin": 0.1, "all methods": {"on_each_member's_sign": {"agree": 2, "disagree": 0}, "on_each_pair's_order": {"agree": 0, "disagree": 0, "too_close_to_tell": 1}}, "RPBE against r²SCAN": {"on_each_member's_sign": {"agree": 2, "disagree": 0}, "on_each_pair's_order": {"agree": 0, "disagree": 0, "too_close_to_tell": 1}, "mean_difference": 0.105, "mean_absolute_difference_as_percent_of_the_mean_size": 0.1, "mean_absolute_difference_in_changes_between_members_as_percent_of_their_mean_size": null}, "PBEsol against r²SCAN": {"on_each_member's_sign": {"agree": 2, "disagree": 0}, "on_each_pair's_order": {"agree": 0, "disagree": 0, "too_close_to_tell": 1}, "mean_difference": 0.155, "mean_absolute_difference_as_percent_of_the_mean_size": 0.1, "mean_absolute_difference_in_changes_between_members_as_percent_of_their_mean_size": null}}}, {"quantity": "O 1s binding energy from the Fermi level, in eV", "methods_and_checks": ["Plane-wave PAW DFT in VASP 6.6.1, as the difference of total energies with and without a core hole, corrected on a surface for the hole's periodic images. Each functional takes the same structure, which r²SCAN+rVV10 in our DFT code relaxed, mostly from a learned potential's proposal. Each element's binding energies are tied to one measured line, so the functionals' agreement on their size shows little, and it's their changes between members that test them. The runs have a frozen core, and on our test molecules r²SCAN's 2p shifts of Al, Si, P and S were on average 6 to 7% larger than all-electron PySCF's, by up to 0.6 eV, and some metals' were off by as large a share or more. A small shift whose initial- and final-state parts nearly cancel can be off by a larger one. A member with unlike atoms of an element gives the sort that its note names. Unless the quantity names an element, that atom can be of another element from one member to the next, as the one that binds comes first. Outside metals each face has its own zero, its vacuum level, so a change of binding energy between faces includes that of their potentials, and spectra wouldn't show it as it stands. Members can differ in their site and coverage, and their own records have the known errors."], "members": [{"member": "0", "note": "1s of O in ClMoO2, bonded to Mo, and to Pt of the surface; its own record has a doubt; its sort is unchecked against measurements", "r²SCAN": 529.78, "RPBE": 529.84, "PBEsol": 529.99}, {"member": "1", "note": "1s of O in MoO2, bonded to Mo; its own record has a doubt; its sort is unchecked against measurements", "r²SCAN": 529.05, "RPBE": 529.12, "PBEsol": 529.24}], "agreement": {"margin": 0.1, "all methods": {"on_each_member's_sign": {"agree": 2, "disagree": 0}, "on_each_pair's_order": {"agree": 1, "disagree": 0}}, "RPBE against r²SCAN": {"on_each_member's_sign": {"agree": 2, "disagree": 0}, "on_each_pair's_order": {"agree": 1, "disagree": 0}, "mean_difference": 0.065, "mean_absolute_difference_as_percent_of_the_mean_size": 0.0, "mean_absolute_difference_in_changes_between_members_as_percent_of_their_mean_size": 1.4}, "PBEsol against r²SCAN": {"on_each_member's_sign": {"agree": 2, "disagree": 0}, "on_each_pair's_order": {"agree": 1, "disagree": 0}, "mean_difference": 0.2, "mean_absolute_difference_as_percent_of_the_mean_size": 0.0, "mean_absolute_difference_in_changes_between_members_as_percent_of_their_mean_size": 2.7}}}, {"quantity": "shift from the substrate's own line, of a surface atom that the species has changed, in eV", "methods_and_checks": ["Plane-wave PAW DFT in VASP 6.6.1, as the difference of total energies with and without a core hole, corrected on a surface for the hole's periodic images. Each functional takes the same structure, which r²SCAN+rVV10 in our DFT code relaxed, mostly from a learned potential's proposal. Each element's binding energies are tied to one measured line, so the functionals' agreement on their size shows little, and it's their changes between members that test them. The runs have a frozen core, and on our test molecules r²SCAN's 2p shifts of Al, Si, P and S were on average 6 to 7% larger than all-electron PySCF's, by up to 0.6 eV, and some metals' were off by as large a share or more. A small shift whose initial- and final-state parts nearly cancel can be off by a larger one. A member with unlike atoms of an element gives the sort that its note names. Unless the quantity names an element, that atom can be of another element from one member to the next, as the one that binds comes first. Outside metals each face has its own zero, its vacuum level, so a change of binding energy between faces includes that of their potentials, and spectra wouldn't show it as it stands. Members can differ in their site and coverage, and their own records have the known errors."], "members": [{"member": "0", "note": "4f7/2 of surface Pt bonded to 9 Pt, and to O of the species; its own record has a doubt; its sort is unchecked against measurements", "r²SCAN": 0.23, "RPBE": 0.19, "PBEsol": 0.18}, {"member": "1", "note": "4f7/2 of surface Pt bonded to 9 Pt, and to Cl of the species; its own record has a doubt; its sort is unchecked against measurements", "r²SCAN": -0.04, "RPBE": -0.08, "PBEsol": -0.08}], "agreement": {"margin": 0.1, "all methods": {"on_each_member's_sign": {"agree": 1, "disagree": 0, "too_close_to_tell": 1}, "on_each_pair's_order": {"agree": 1, "disagree": 0}}, "RPBE against r²SCAN": {"on_each_member's_sign": {"agree": 1, "disagree": 0, "too_close_to_tell": 1}, "on_each_pair's_order": {"agree": 1, "disagree": 0}, "mean_difference": -0.04, "mean_absolute_difference_as_percent_of_the_mean_size": 29.6, "mean_absolute_difference_in_changes_between_members_as_percent_of_their_mean_size": 0.0}, "PBEsol against r²SCAN": {"on_each_member's_sign": {"agree": 1, "disagree": 0, "too_close_to_tell": 1}, "on_each_pair's_order": {"agree": 1, "disagree": 0}, "mean_difference": -0.045, "mean_absolute_difference_as_percent_of_the_mean_size": 33.3, "mean_absolute_difference_in_changes_between_members_as_percent_of_their_mean_size": 3.7}}}]}